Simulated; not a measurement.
{"formula": "Cu5Si", "space_group": "P-62m", "property": "Bader charges", "method": {"name": "r²SCAN, with Bader's analysis of the density", "program": "our DFT code", "known_error": "In our tests on over 100 crystals, our DFT code's and VASP's mean charges of an element differed by 0.01 e in the median, and by about 0.3 e at most, in perchlorates, where our DFT code's match a calculation with all the electrons."}, "notes": ["A Bader charge is not an oxidation state: in a salt it's usually smaller, and in an alloy it also counts how the atoms share the space.", "Our own script averages the atoms' charges, and gives any maximum of the density on a bond between two like atoms of a non-metal or metalloid to those atoms.", "Electrons between the atoms, as in an electride, count as an atom's unless the density has a maximum there."], "structure": {"cell": {"a": 4.401, "c": 4.119}, "sites": [["Cu", "2c", "1/3", "2/3", 0], ["Cu", "3g", 0.3264, 0, 0.5], ["Si", "1a", 0, 0, 0]], "relaxed_in": "r²SCAN", "starting_structure": "a calculated one from the Alexandria database"}, "values": {"mean_charges_e": {"Cu": -0.01, "Si": 0.07}, "mean_basin_volumes_Å3": {"Cu": 11.2, "Si": 13.1}}, "ground_state": {"method": "r²SCAN", "program": "our DFT code", "energy_above_hull_meV_per_atom": 15, "magnetic_order": "none"}, "run_times": {"this_property": ["Our DFT code, r²SCAN single point with Bader charges (6 atoms, 1,452 k-points): 13 s on 4 vCPUs (AMD EPYC)."]}}